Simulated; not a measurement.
{"formula": "Sr2MgGe2O7", "space_group": "P-42_1m", "property": "point defect", "of": {"defect": "Ge on Mg's site"}, "method": {"name": "HSE06 supercell at one k-point, with the atoms held where r²SCAN left them after a search in PBEsol, and corrected for its size", "program": "VASP 6.6.1, with our DFT code for the band gap and the permittivities, and pydefect 0.10.1 for the correction", "known_error": "This sort of defect wasn't checked systematically, but donors' levels deeper than 0.1 eV were 0.3 eV from measured ones on average, and anion vacancies' 0.5 eV."}, "notes": ["Charges from +2 to 0 were calculated, in a supercell of 48 atoms whose images lie 9.8 Å apart. There, at one mean-value k-point, away from Γ, VASP relaxed eleven defect structures with PBEsol, and then, with r²SCAN, the best at each charge that the defect held. A relaxation stops, often at its first step in the second functional, once it is predicted to gain under 4 meV more in the first or 8 meV in the second, and that gain is counted. One that runs out of steps may have up to 50 meV left. The size correction (after Kumagai and Oba) uses a static permittivity of 7.1 to 9.6 by axis.", "Only the nearest neighbours are listed, so longer bonds may be left out.", "The remaining notes are on the crystal's structure and ground state.", "The gap in r²SCAN is typically 20 to 30% too narrow, by our tests."], "caution": "Some of these results are doubtful; see the notes after them.", "values": {"host_band_gap_eV": 5.49, "stable_charges": [2, 0], "further_charges_may_be_stable": true, "transition_levels": [{"charges": "+2/0", "above_valence_band_eV": 3.96, "below_conduction_band_eV": 1.53}]}, "structure": {"cell": {"a": 8.175, "c": 5.318}, "sites": [["Sr", "4e", 0.1652, 0.6652, 0.4917], ["Mg", "2a", 0, 0, 0], ["Ge", "4e", 0.3572, 0.8572, 0.0505], ["O", "2c", 0, 0.5, 0.817], ["O", "4e", 0.3615, 0.8615, 0.7261], ["O", "8f", 0.0816, 0.1783, 0.7949]], "relaxed_in": "r²SCAN", "starting_structure": "a calculated one from the Materials Project"}, "ground_state": {"method": "r²SCAN", "program": "our DFT code", "energy_above_hull_meV_per_atom": 0, "magnetic_order": "none"}, "notes_on_the_results": {"notes": ["VASP then ran HSE06 on three of the defect's structures and on the perfect cell, with the atoms held. Those are the states that were stable in r²SCAN or might become so, and the hybrid hasn't tested any other charge. The valence-band top is the perfect cell's highest level, moved by r²SCAN's step from its k-point to the true top, and the gap of 5.5 eV is HSE06's by our DFT code.", "As the Fermi level rises through the gap, the defect's charge goes from +2 to 0. (+2/0) lies 3.96 eV above the valence-band top and 1.53 eV below the conduction-band bottom. It takes more than one electron at once (negative U), and there the charge +1 lies 0.40 eV higher. No negative state was found to be stable in the gap.", "Counting from the valence-band top, the study from r²SCAN's energies, in the same gap, has (+2/0) at 3.86 eV.", "At a charge of +2, it has 4 O at 1.77 Å, where Mg had 4 O at 1.94 Å. At a charge of 0, it has 4 O at 1.94 to 2.35 Å, where Mg had 4 O at 1.94 Å, and lies 0.5 Å off the site, and one O atom has moved 1.6 Å off its site.", "At a charge of 0 at least one starting structure didn't settle, or rearranged the whole cell, and is left out. No run was made at a negative charge, since the search stops where PBEsol shows no level of the defect's own for more electrons, so such a state isn't ruled out.", "HSE06 often makes so wide a gap too narrow, by a few tenths of an eV or, in the widest, by over 2 eV, so levels may lie further from one edge or both than is given, and one just inside the true gap may be missed."]}, "run_times": {"this_property": ["Our DFT code, r²SCAN single point (24 atoms, 24 k-points): 16 s on 4 vCPUs (AMD EPYC).", "Our DFT code, HSE06 single point with band energies (24 atoms, 16 k-points, bands at 2 k-points): 69 s on 16 vCPUs (AMD EPYC).", "Our DFT code, r²SCAN single point with band energies (24 atoms, 54 k-points, bands at 4 k-points): 33 s on 4 vCPUs (AMD EPYC).", "Our DFT code, r²SCAN DFPT Γ-point phonons, permittivity and Born charges with their ground state (24 atoms, 24 k-points, further k-points of its own for the field's response): 78 s on 16 vCPUs (AMD EPYC).", "pydefect, finite-size charge corrections, 11 runs: 2 to 3 s each on 4 vCPUs (AMD EPYC), summing to 27 s.", "Its runs, timed or not, include those on the perfect crystal, and the semilocal search for the defect's structures."]}}